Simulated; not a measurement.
{"formula": "Ca(XeF2)4(AsF6)2", "space_group": "P2_1", "property": "spin–orbit splittings at the band edges", "method": {"name": "r²SCAN with spin–orbit coupling", "program": "dft", "known_error": "In our tests on 11 semiconductors with no atom heavier than tellurium, r²SCAN's split-off energies were typically 5% under the measured ones (in Carrier and Wei, arXiv:cond-mat/0403409), while its gaps are usually too narrow, and its spin splittings have had only one test against measurement (Sakano et al., arXiv:1205.3005)."}, "notes": ["The bands, and so the gap, were made self-consistent with spin–orbit coupling, with no atom moved.", "Coordinates of k are in the reciprocal axes of the conventional cell.", "The remaining notes are on the crystal's structure and ground state.", "The gap of a halide in r²SCAN+rVV10 is typically 25 to 35% too narrow, by our tests.", "With spin–orbit coupling a gap in r²SCAN+rVV10 is usually too narrow, so it needn't be nearer the real one than the gap without."], "caution": "The crystal's structure or ground state is in some doubt; see the notes after the results.", "structure": {"cell": {"a": 8.16, "b": 14.756, "c": 8.323, "beta": 111.69}, "sites": [["Ca", "2a", 0.1465, 0.0032, 0.0857], ["As", "2a", 0.2045, 0.4288, 0.3516], ["As", "2a", 0.2959, 0.1775, 0.7958], ["Xe", "2a", 0.1489, 0.7264, 0.0334], ["Xe", "2a", 0.2712, 0.9144, 0.6015], ["Xe", "2a", 0.327, 0.4502, 0.8813], ["Xe", "2a", 0.5042, 0.1704, 0.4026], ["F", "2a", -0.0049, 0.4297, 0.175], ["F", "2a", 0.0797, 0.6016, 0.9258], ["F", "2a", 0.0891, 0.4194, 0.8841], ["F", "2a", 0.1315, 0.3364, 0.4322], ["F", "2a", 0.1185, 0.5015, 0.4635], ["F", "2a", 0.1277, 0.2554, 0.7535], ["F", "2a", 0.1692, 0.1, 0.8696], ["F", "2a", 0.2005, 0.1327, 0.591], ["F", "2a", 0.2257, 0.8477, 0.1431], ["F", "2a", 0.222, 0.9842, 0.377], ["F", "2a", 0.26, 0.1374, 0.2282], ["F", "2a", 0.2654, 0.5213, 0.2573], ["F", "2a", 0.2853, 0.3576, 0.2318], ["F", "2a", 0.3251, 0.8477, 0.8224], ["F", "2a", 0.2595, 0.7058, 0.4324], ["F", "2a", 0.4064, 0.4286, 0.5222], ["F", "2a", 0.423, 0.2517, 0.7289], ["F", "2a", 0.4372, 0.9886, 0.1257], ["F", "2a", 0.3922, 0.2189, 0.0047], ["F", "2a", 0.4613, 0.0957, 0.8443]], "relaxed_in": "r²SCAN+rVV10", "starting_structure": "a measured one from the Crystallography Open Database"}, "values": {"r²SCAN_gap_without_the_coupling_eV": 3.48, "r²SCAN_gap_with_the_coupling_eV": 3.32, "valence_top_at": "near k = (0.17, 0, 0.08)", "conduction_bottom_at": "zone-boundary point k = (0.5, 0, −0.5)", "valence_spin_splitting_meV": 18, "valence_spin_splitting_coefficient_α_eV_Å": 0.09, "conduction_spin_splitting_meV": 0, "conduction_spin_splitting_coefficient_α_eV_Å": "under 0.05"}, "ground_state": {"method": "r²SCAN+rVV10", "program": "dft", "energy_above_hull_meV_per_atom": 9, "magnetic_order": "none"}, "notes_on_the_results": {"notes": ["Without the coupling, neither edge is a threefold level that lies clear of the other bands, so no split-off energy is given.", "Spins at the valence edge: the band's two branches lie 18 meV apart. The edge lies 0.175 Å⁻¹ from Γ, where time reversal makes them meet, and 5.5 meV higher than the band there. Near Γ they part by 2αk, with a linear coefficient α of 0.09 eV Å roughly along [0 0 1], 0.07 along [3 0 1], and next to nothing at right angles to both. The spins keep mostly to one axis, along [2 0 3]. Their component along it makes up 97% of their squared length, with each direction of k weighted by its splitting squared. But the spin–orbit field that splits the branches keeps less to one axis than the spins do, since they follow it more fully along some axes than along others. The field's share, which is the largest α² over the sum of α² along α's three principal axes, is 65%, and counts as the overall share. Rashba's pattern makes up 9% of the spins' squared length, with the same weights.", "Spins at the conduction edge: the band's two branches lie within 1 meV of each other. Near the zone-boundary point k = (0.5, 0, −0.5) they have no splitting that is linear in k, or one with a coefficient under 0.05 eV Å. The fit gives about 0.047, which is too small to be resolved here.", "The remaining notes are on the crystal's structure and ground state.", "The crystal's relaxation moved far from the starting structure.", "Its volume ends 8% smaller than in the measured structure from which it began. The calculation leaves out thermal and zero-point expansion.", "The ground state's band edges weren't searched for again with spin–orbit coupling, so its gap with that may be too wide."]}, "run_times": {"this_property": ["r²SCAN single point, 2 runs (54 atoms): 17 s (12 k-points) and 45 s (48 k-points) on 16 vCPUs (AMD EPYC).", "r²SCAN single point with band energies, 3 runs (54 atoms, 12 k-points): from 31 s (bands at 10 k-points) to 63 s (bands at 48 k-points) on 16 vCPUs (AMD EPYC), summing to 2.4 min.", "r²SCAN+SOC single point with band energies (54 atoms, 12 k-points, with a search for the band edges over many further k-points): 7.9 min on 16 vCPUs (AMD EPYC).", "Together these used 3.0 vCPU-hours."]}}